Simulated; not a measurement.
{"formula": "Li5Pt2Si", "space_group": "P-4m2", "property": "relaxed structure and formation energy", "method": {"name": "r²SCAN", "program": "our DFT code", "known_error": "On alloys and other crystals with few anions or none in our tests, it missed measured formation enthalpies by 0.05 eV per atom and volumes by 1.5% on average. Its competing phases and elements may have used any of our builds. Put on one zero, their energies agreed within 0.13 meV per atom in nine of ten, but about one magnetic run in fifty ended in another state."}, "notes": ["A learned potential took the relaxation's first steps, and DFT finished it. No distortion of lower symmetry was looked for, except any that an order of spins or orbitals brings, so the crystal may be unstable against one.", "The values with spin–orbit coupling rest on a further run, with no atom moved. All the others leave it out. In our tests on six compounds, our DFT code and VASP differed by 0.01 eV per atom on average in the coupling's effect on the formation energy.", "The hull is built from a list of measured and predicted phases of these elements, in the same method. Most of those were relaxed by a learned potential and then loosely by DFT, which in a few left the potential's cell as it was.", "In our tests the cohesive energies of 22 transition metals missed by 0.4 eV per atom on average, and a compound carries its elements' errors in proportion.", "The states at the Fermi level are averaged over about 0.1 eV.", "A label such as Li1 counts that element's sites, in the structure's order.", "The formation energy is relative to bcc Li, fcc Pt and diamond Si.", "Our list of phases has no other structure of this formula, so none was compared."], "values": {"formation_energy_eV_per_atom": -0.6, "energy_above_hull_meV_per_atom": 5, "cohesive_energy_eV_per_atom": 3.59, "band_gap_eV": 0.0, "states_at_fermi_level_per_eV_per_atom": 0.27, "unenhanced_sommerfeld_coefficient_mJ_per_K2_per_mol_of_atoms": 0.63, "density_g_per_cm3": 7.06, "volume_Å3_per_atom": 13.31, "magnetic_order": "none", "formation_energy_with_spin_orbit_eV_per_atom": -0.583, "band_gap_with_spin_orbit_eV": 0.0, "states_at_fermi_level_with_spin_orbit_per_eV_per_atom": 0.26, "dimensions_of_bonding": 3, "is_polar": false, "nearest_neighbours_Å": {"Li–Pt": 2.47, "Pt–Si": 2.47, "Li–Li": 2.54}, "neighbours": {"Li1": "8 Li (4 at 2.54 and 4 at 3.04 Å), 4 Pt at 2.72 Å and 2 Si at 2.87 Å", "Li2": "10 Li (4 at 2.54, 2 at 2.87 and 4 at 3.04 Å) and 4 Pt at 2.72 Å", "Li3": "4 Pt at 2.47 Å and 6 Li (4 at 2.64 and 2 at 2.87 Å)", "Li4": "6 Li (4 at 2.54 and 2 at 2.64 Å), 2 Si at 2.64 Å and 6 Pt (1 at 2.74, 1 at 3.01 and 4 at 3.06 Å)", "Pt": "12 Li at 2.47 to 3.06 Å and 2 Si at 2.47 Å", "Si": "4 Pt at 2.47 Å and 6 Li (4 at 2.64 and 2 at 2.87 Å) [4 more Li at 3.04 Å]"}, "shortest_distances_of_other_pairs_Å": {"Pt–Pt": 3.88}, "lowest_mixture_of_other_formulas": [{"formula": "Li3PtSi", "space_group": "R3m", "share_of_atoms": 0.625, "formation_energy_eV_per_atom": -0.634, "structure_is_from": "our own calculations"}, {"formula": "Li2Pt", "space_group": "P6/mmm", "share_of_atoms": 0.375, "formation_energy_eV_per_atom": -0.557, "structure_is_from": "the Materials Project"}], "energy_above_that_mixture_meV_per_atom": 5}, "structure": {"cell": {"a": 4.305, "c": 5.746}, "sites": [["Li", "1a", 0, 0, 0], ["Li", "1b", 0.5, 0.5, 0], ["Li", "1c", 0.5, 0.5, 0.5], ["Li", "2g", 0, 0.5, 0.2331], ["Pt", "2g", 0, 0.5, 0.71], ["Si", "1d", 0, 0, 0.5]], "relaxed_in": "r²SCAN", "before_relaxation": {"source": "a guess, made by putting other elements into another crystal's structure, and relaxing or resizing it with learned potentials", "space_group": "P-4m2", "cell": {"a": 4.292, "c": 5.741}, "sites": [["Li", "1a", 0, 0, 0], ["Li", "1b", 0.5, 0.5, 0], ["Li", "1c", 0.5, 0.5, 0.5], ["Li", "2g", 0, 0.5, 0.2402], ["Pt", "2g", 0, 0.5, 0.7165], ["Si", "1d", 0, 0, 0.5]]}}, "notes_on_the_results": {"notes": ["The relaxed crystal is itself among the listed phases, one built by analogy with a form of Li₄Pt₂ZnSi.", "No moments survive from a start with parallel spins."]}, "run_times": {"relaxation_and_ground_state": ["The learned potential PET-MAD, first guess at the structure, which DFT may not use (8 atoms): 12 s on 4 vCPUs (AMD EPYC).", "Our DFT code, r²SCAN single point, 4 runs (8 atoms): from 4 s (96 k-points, spin-polarised) to 6 s (294 k-points, spin-polarised, light settings) on 4 vCPUs (AMD EPYC), summing to 20 s.", "Our DFT code, r²SCAN relaxation (8 atoms, 360 k-points, 5 steps): 6 s on 4 vCPUs (AMD EPYC).", "Our DFT code, r²SCAN relaxation (8 atoms, 768 k-points, 4 steps): 12 s on 16 vCPUs (Intel Xeon).", "Our DFT code, r²SCAN single point with band energies (8 atoms, 400 k-points, bands at 207 k-points): 7 s on 4 vCPUs (AMD EPYC).", "Our DFT code, r²SCAN single point with density of states (8 atoms, 245 k-points, 1,960-point k-mesh for the density of states): 7 s on 4 vCPUs (AMD EPYC).", "Our DFT code, r²SCAN+SOC single point with density of states (8 atoms, 245 k-points, 1,960-point k-mesh for the density of states): 17 s on 16 vCPUs (Intel Xeon).", "Together these used 11 vCPU-minutes."]}}